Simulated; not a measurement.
{"formula": "Sr2LaPt", "space_group": "P4/nmm", "property": "surface energy and work function", "of": {"face": "(1 0 1)", "termination": "half a plane of Sr, with Pt at 0.67 Å beneath it as cut"}, "method": {"name": "r²SCAN on a slab", "program": "dft", "known_error": "In our r²SCAN tests, work functions were 0.2 eV too low on average and up to 0.7 (37 faces of 16 crystals), and five elements' mean surface energies within 21% of measurement; compounds' are untested."}, "notes": ["The surface stress is rough: in our test on one face of a metal, it went from 0.8 to 1.9 N/m with the mesh and the thickness.", "The cut leaves half of one plane on each side, and a face that ends in a whole plane can have very different values.", "The cut breaks 12.4 Sr–Sr (4.22 to 4.35 Å) and 5.0 La–Pt (2.99 Å) bonds per nm², for the two new faces together.", "The slab is bare and stoichiometric. A learned potential (PET-OMat) chose its cut and starting positions, from which r²SCAN relaxed it. A reconstruction may have been missed, and no other thickness was tried.", "The values leave out spin–orbit coupling."], "values": {"surface_energy_J_per_m2": 0.64, "work_function_eV": 2.71, "tensile_surface_stress_averaged_over_directions_N_per_m": 0.0, "outer_atoms_move_out_from_slab_middle_A": {"Sr": 0.01}}, "structure": {"origin_choice": 2, "cell": {"a": 4.224, "c": 18.621}, "sites": [["Sr", "2c", 0.25, 0.25, 0.0845], ["Sr", "2c", 0.25, 0.25, 0.7454], ["La", "2c", 0.25, 0.25, 0.4244], ["Pt", "2c", 0.25, 0.25, 0.5837]], "relaxed_in": "r²SCAN", "starting_structure": "a calculated one from the Alexandria database", "slab": {"atoms": 24, "thickness_A": 12.4, "surface_cell": {"a": 4.22, "b": 19.09, "gamma": 90.0}}}, "ground_state": {"method": "r²SCAN", "program": "dft", "energy_above_hull_meV_per_atom": 10, "magnetic_order": "none"}, "notes_on_the_results": {"notes": ["Another cut of this face gives 0.64 J/m²."]}, "run_times": {"this_property": ["The learned potential PET-OMat, first guess at the structure, which DFT may not use (8 atoms): 10 s on 4 vCPUs (AMD EPYC).", "The learned potential PET-OMat, screening and relaxations of candidate slabs, 3 runs (at most 112 atoms): from 21 s (1 face) to 2.3 min (13 faces) on 16 vCPUs (AMD EPYC), summing to 3.1 min.", "r²SCAN relaxation in a fixed cell, 5 runs (cell with vacuum): from 16 s (8 atoms, 81 k-points, 4 steps) to 86 s (24 atoms, 18 k-points, 5 steps) on 16 vCPUs (Intel Xeon), summing to 4.3 min.", "r²SCAN single point, 5 runs (8 atoms): from 38 s (169 k-points, cell with vacuum) to 88 s (624 k-points) on 4 vCPUs (Intel Xeon), summing to 4.7 min.", "r²SCAN single point, 3 runs (24 atoms, 39 k-points, cell with vacuum): 52 to 68 s each on 16 vCPUs (Intel Xeon), summing to 3.1 min.", "Together these used 3.1 vCPU-hours.", "These runs were for 5 cuts of its faces together."]}}